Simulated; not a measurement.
{"formula": "K2EuSi4O10F", "space_group": "P2_1/m", "property": "Mössbauer parameters", "of": {"nucleus": "151Eu"}, "method": {"name": "r²SCAN", "program": "dft", "known_error": "In our tests its isomer shifts missed 26 measured ones by 1.3 mm/s on average, of a range of 14."}, "notes": ["The parameters are for atoms at rest. Velocities are for the γ ray of 21.54 keV. The coupling is eQVzz, for the ground level's tabulated quadrupole moment Q of +903 mb (Stone, IAEA, INDC(NDS)-0833, 2021).", "The isomer shift is against EuF₃, from the density at the nucleus by a straight line that is fitted to the measured shifts of 26 sites. It spreads the shifts of Eu(II) about half as widely again as they are measured. For Eu(III) it has held only in oxides and a fluoride. Beside Cl and Br, r²SCAN left that ion partly divalent, and its shift 4 mm/s too low. We haven't compared this nucleus's calculated couplings with measured ones.", "Spin–orbit coupling is left out, which can move the gradients at and beside Eu. In our tests it moved some heavy elements' by next to nothing, and Bi's in Bi₂Se₃ by over half.", "The gradients are those of the magnetic state, whose order, uneven filling of the orbitals or slight distortion can give a site a gradient or an asymmetry that the structure's symmetry forbids.", "The line was fitted to shifts from −13.6 to +0.8 mm/s, so one outside that range may be further off.", "The remaining notes are on the crystal's structure and ground state.", "r²SCAN puts Eu's filled 4f levels too high, which narrows the gap of a compound of divalent Eu or closes it, and its volume can be 5% too small. It also binds trivalent Eu too weakly, by about 0.6 eV for each Eu atom beyond its usual error, in our test against measurement.", "Beside the open 4f shell of trivalent Ce, Eu or Yb, the gap in r²SCAN usually opens at the 4f levels, and was 4 to 8 times too narrow in our tests on five oxides.", "r²SCAN can choose the wrong magnetic order, or give one to a crystal that really has none."], "caution": "The crystal's structure or ground state is in some doubt; see the notes after the results.", "structure": {"cell": {"a": 11.667, "b": 8.538, "c": 11.836, "beta": 113.06}, "sites": [["K", "2e", 0.0095, 0.25, 0.4702], ["K", "2e", 0.0917, 0.25, 0.0823], ["K", "2e", 0.4686, 0.25, 0.0351], ["K", "2e", 0.5635, 0.25, 0.4434], ["Eu", "4f", 0.2893, 0.0054, 0.713], ["Si", "4f", 0.0069, 0.0705, 0.7553], ["Si", "4f", 0.2172, 0.5711, 0.9691], ["Si", "4f", 0.2522, 0.0722, 0.3813], ["Si", "4f", 0.3894, 0.5639, 0.2341], ["O", "2e", 0.2914, 0.25, 0.3566], ["O", "2e", 0.5862, 0.25, 0.7763], ["O", "2e", 0.8363, 0.25, 0.0369], ["O", "2e", 0.9556, 0.25, 0.7452], ["O", "4f", 0.0806, 0.0366, 0.6699], ["O", "4f", 0.0929, 0.0383, 0.9014], ["O", "4f", 0.1124, 0.0466, 0.2751], ["O", "4f", 0.2558, 0.0465, 0.5144], ["O", "4f", 0.2678, 0.5113, 0.1119], ["O", "4f", 0.3186, 0.5543, 0.9117], ["O", "4f", 0.3505, 0.5422, 0.3527], ["O", "4f", 0.4931, 0.5397, 0.7526], ["F", "2e", 0.332, 0.25, 0.79], ["F", "2e", 0.7537, 0.25, 0.3474]], "relaxed_in": "r²SCAN", "starting_structure": "a measured one from the Crystallography Open Database"}, "values": {"sites": {"Eu": {"isomer_shift_mm_per_s": 2.1, "quadrupole_coupling_mm_per_s": null}}}, "ground_state": {"method": "r²SCAN", "program": "dft", "energy_above_hull_meV_per_atom": 0, "magnetic_order": "ferromagnetic", "kind_of_order_is_decided_in_this_method": false}, "notes_on_the_results": {"notes": ["At Eu the calculation gives a quadrupole coupling eQVzz of +11.43 mm/s, from Vzz = +9.09 at 38° to its shortest bond (to F) and η = 0.75, with Vzz in 10²¹ V/m².", "No quadrupole coupling is given as a value, since the f shell isn't half full, and this calculation can't be relied on for which of its orbitals are filled.", "No hyperfine field is given, since in our tests at Eu and Gd its contact part was 3 to 8 times the whole measured field.", "The remaining notes are on the crystal's structure and ground state.", "Its Eu has a moment of about 6 μB, which marks it as trivalent, or nearly so. The real trivalent ion has no moment in its ground state, since its orbital moment, which is left out here, cancels its spin. r²SCAN also puts its one empty majority-spin 4f level at or just above the Fermi level, which closes any real gap or makes it far too narrow.", "The magnetic order is undecided, since the lowest states are too close to rank with confidence."]}, "run_times": {"this_property": ["r²SCAN single point with electric field gradients (72 atoms, 48 k-points, spin-polarised): 6.7 min on 16 vCPUs (AMD EPYC)."]}}